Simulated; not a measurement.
{"formula": "PbAm2O2", "space_group": "I4/mmm", "property": "plasma frequency and Fermi velocity", "method": {"name": "r²SCAN", "program": "The DFT code and BoltzTraP2 26.3.1", "known_error": "In our tests on 28 metals, its plasma frequencies missed the measured ones by 13% in the median and were mostly too high, most of all in the magnets Fe and FeSn, at 1.7 and 2.6 times the measured."}, "notes": ["BoltzTraP2 interpolated the bands from 1183 irreducible k-points. The sums over the Fermi surface are at 300 K, without spin–orbit coupling. The plasma frequency is Drude's, unscreened. All electrons are taken to have one mean free path λ, which isn't calculated. Correlations that make electrons heavier are left out.", "In reality an actinide's 5f bands are much changed by spin–orbit coupling and by correlation, which are left out, so these figures are only a rough guide wherever those bands reach the Fermi level.", "These are the figures of the magnetic order that is given, and can change much with that order.", "The remaining notes are on the crystal's structure and ground state.", "Nearly all the compounds of Am from which the hull is built are copies of like elements' compounds, so a missing competing phase is likelier than usual.", "A partly filled 5f shell has several states in r²SCAN, and a calculation can end in one that is up to 0.1 eV per atom above the lowest, with another gap and another ranking of the magnetic orders. In our tests, r²SCAN's volumes for metals with moments on americium ran from 4 to 15% too large. In our tests against measurement, r²SCAN bound trivalent americium too weakly, by about 0.8 eV for each Am atom, and tetravalent by 0.4. So it can make americium divalent where it really isn't.", "The ground state's moments on americium are the spins alone, without the orbital moments that spin–orbit coupling brings. In trivalent americium, the usual kind, the orbital moment cancels the spin, so americium may really have no moment.", "DFT can miss strong correlation in the 5f bands of americium, so the real states at the Fermi level may be quite different.", "Without a U, r²SCAN can turn an insulating oxide or halide with moments into a metal.", "r²SCAN can give a metal moments that are too large, or that the real one lacks, and can choose the wrong order."], "caution": "The crystal's structure or ground state is in some doubt; see the notes after the results.", "values": {"plasma_frequency_eV": 3.71, "rms_fermi_velocity_1e5_m_per_s": 4.1, "resistivity_times_mean_free_path_1e-16_ohm_m2": 23.6, "lowest_plasma_frequency_eV": 0.67, "highest_plasma_frequency_eV": 4.52, "resistivity_times_mean_free_path_along_best_axis_1e-16_ohm_m2": 16.3, "resistivity_times_mean_free_path_along_worst_axis_1e-16_ohm_m2": 226, "spin_polarisation_of_current_percent": -54}, "structure": {"cell": {"a": 3.916, "c": 14.128}, "sites": [["Pb", "2a", 0, 0, 0], ["Am", "4e", 0, 0, 0.3348], ["O", "4d", 0, 0.5, 0.25]], "relaxed_in": "r²SCAN", "starting_structure": "a guess, made by putting other elements into another crystal's structure, with its cell estimated from like compounds, by learned potentials and a fit to DFT's volumes"}, "ground_state": {"method": "r²SCAN", "program": "dft", "energy_above_hull_meV_per_atom": 11, "magnetic_order": "ferromagnetic"}, "notes_on_the_results": {"notes": ["The plasma frequency is 4.52 eV in the ab plane and 0.67 along c, with a root mean square of 3.71.", "The resistivity times λ is 16.3 × 10⁻¹⁶ Ω m² in the ab plane and 226 along c, with a harmonic mean of 23.6.", "The mean plasma frequency is 1.78 eV for the majority spin and 3.26 eV for the minority spin, which add in squares. In these sums the two spins have 0.61 and 0.07 states per eV and atom, with root-mean-square velocities of 2.07 and 11.5 × 10⁵ m/s. With one relaxation time, the current's spin polarisation is 54%, in favour of the minority spin.", "The remaining notes are on the crystal's structure and ground state.", "Spin–orbit coupling takes the ground state's density of states at the Fermi level from 0.77 to 1.27 per eV per atom. So large a change may come from a sharp peak, and is then unreliable."]}, "run_times": {"this_property": ["r²SCAN single point with band energies (5 atoms, 800 k-points, bands at 87 k-points, spin-polarised): 1.9 min on 4 vCPUs (Intel Xeon).", "r²SCAN single point with band energies, 7 runs (5 atoms, 800 k-points, spin-polarised): from 19 s (bands at 180 k-points) to 52 s (bands at 592 k-points) on 16 vCPUs (Intel Xeon), summing to 4.0 min.", "BoltzTraP2, band interpolation and Boltzmann transport, 4 runs (5 atoms): from 24 s (9 bands, 87 irreducible k-points) to 31 s (10 bands, 1,183 irreducible k-points) on 4 vCPUs (AMD EPYC), summing to 1.8 min.", "Together these used 79 vCPU-minutes."]}}